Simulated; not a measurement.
{"title": "First ligand exchange, on β-Si₃N₄(0001) with 6.0 NH₂ and 6.0 NH per nm²: HfBr₄ binds at N–H and loses Br as HBr", "sort": "first ligand exchange", "process": "Steps of this sort occur in a precursor's half-cycle of atomic layer deposition. These molecules and this surface are one of many combinations that were calculated for comparison, and need not be a working process.", "equation": "N–H* + HfBr₄ → N–HfBr₃* + HBr", "notation": "A star marks what is bound to the surface.", "surface": "β-Si₃N₄(0001) with 6.0 NH₂ and 6.0 NH per nm²", "molecules": ["HfBr₄, hafnium tetrabromide", "HBr, hydrogen bromide"], "series": [{"series": "on several surfaces: HfBr₄ binds at X–H and loses Br as HBr", "what_changes": "the surface", "here": "β-Si₃N₄(0001) with 6.0 NH₂ and 6.0 NH per nm²"}, {"series": "on β-Si₃N₄(0001) with 6.0 NH₂ and 6.0 NH per nm²: MBr₄ binds at N–H and loses Br as HBr", "what_changes": "the central atom M", "here": "Hf"}, {"series": "on β-Si₃N₄(0001) with 6.0 NH₂ and 6.0 NH per nm²: HfL₄ binds at N–H and loses L as HL", "what_changes": "the ligand L", "here": "Br"}], "method": {"slab": "The slab was cut from the bulk crystal, with five atomic planes. Its lowest layers are held at the bulk's places, and their cut bonds are capped with H. Its top was annealed with the learned potential PET-MAD-S 1.6, and r²SCAN+rVV10 then chose among several forms. The cell has r²SCAN+rVV10's own lattice constants. The crystal's own narrow channels run straight through the slab, to its held back. For this record DFT relaxed all but the 60 held atoms of the slab's 159 (Si₄₅N₆₉H₄₅), in a periodic cell of 13.16 by 13.16 Å at 120° (1.50 nm²) that is 25 Å high.", "dft": "Plane-wave PAW DFT in our DFT code, with a cutoff of 510 eV (around which the plane waves fade out), the Γ point alone, Gaussian smearing of 0.01 eV and a dipole correction. Each gas is one molecule in a box, at the same cutoff. Structures were converged on r²SCAN+rVV10's own forces, to 0.03 eV/Å unless a doubt says otherwise, by our optimiser, in which a learned potential only chooses the next point. Each energy is then a single point with a search for lower electronic states, magnetic ones included. The values in HSE06-D3(BJ), rev-vdW-DF2, RPBE and ωB97M-V are such single points on r²SCAN+rVV10's structures, and not those methods' own minima or saddles. RPBE has no dispersion term, so can put a state that dispersion binds, as it does a large adsorbed molecule, far too high.", "search": "Paths were searched with the potential PET-MAD (PET-MAD-S 1.6, learned from r²SCAN without spin), with D3(BJ) added. From 26 choices of reacting atoms it relaxed 199 poses with the bonds half made, tried to climb from 32 of them to saddles, and drove the bonds from 20 other starts, and found 16 paths, repeats included. The choices were of these sorts: at an NH₂ bonded to one Si, with that group's own hydrogen; at an NH₂ bonded to one Si, with the proton brought to an NH bonded to two Si; at an NH₂ bonded to one Si, with the proton brought to an NH₂ bonded to one Si; at an NH bonded to two Si, with that group's own hydrogen; at an NH bonded to two Si, with the proton brought to an NH₂ bonded to one Si; at an NH bonded to two Si, with the proton brought to an NH bonded to two Si; at an NH bonded to two Si, with that group's own hydrogen, from a start that also touches an NH₂ bonded to one Si; at an NH₂ bonded to one Si, with that group's own hydrogen, from a start that also touches an NH bonded to two Si; and 1 more. A second learned potential made 155 further searches for saddles and relaxed 200 poses of the adsorbed gas. The path that is given began as the second potential's proposal. 6 of the lowest paths were then tried in DFT. The record gives one that runs downhill from the gas if there is one, and otherwise the lowest, preferring those without side reactions. Each saddle has a negative curvature in DFT, and was followed down on both sides. A lower path, or another reaction altogether, may exist. Any barrier between the gas and the path's start wasn't searched for in DFT.", "zero_point_terms": "They are harmonic, from the vibrations of 13 atoms at and around the reacting bonds, with all the others held. Each is for r²SCAN+rVV10's own states, and needn't suit a method whose value is between others.", "warnings": "The optimiser's points go through the program's interface for dynamics, which can warn of a trajectory's energy whenever the search jumps to an unrelated structure. A real change of electronic state at a given structure shows against its single point, and is then listed as a doubt."}, "known_errors": ["This sort of step missed our check against measurements. Against 4 measured apparent activation energies, of silanes with silica's OH and of water with Al–CH₃, with zero-point terms added, r²SCAN+rVV10 was off by 0.27 eV on average (31% of their mean size), and too low in 2. On the same structures the error was 0.26 eV (30%) in HSE06-D3(BJ), 0.28 eV (33%) in rev-vdW-DF2, 0.48 eV (56%) in RPBE. Of 5 differences over 0.3 eV between those cases, r²SCAN+rVV10 had the right sign in 3, and was off by 0.45 eV (55%) on average. One reference was measured in supercritical CO₂, and one is our slope through two measured rates. No barrier of a metal precursor, or on a nitride, was checked. As a rough test of energies, one molecule's ligand exchanges in r²SCAN+rVV10 released this share of a whole cycle's measured heat, which includes the film's condensation: 72% for Al₂O₃.", "In 97 random steps of this kind, searched with one potential, a second search with twice the tries found a path more than 0.1 eV lower, or one with no barrier, in 16, where barriers averaged 0.9 eV. Three slower ones hadn't ended, and neither search can find a mechanism that wasn't among its routes.", "On our structures, mostly of non-metals, VASP's single points repeated 133 of r²SCAN+rVV10's barriers to 0.008 eV on average (1% of their mean size), and 159 reaction energies to 0.012 eV (1%). A finer k-mesh moved such values by under 0.01 eV on average (under 1%), and by 0.17 eV at most.", "Energies are electronic ones, extrapolated to no smearing, with no zero-point, thermal or entropy terms and no spin–orbit coupling. They hold for this slab and coverage, and the slab's size wasn't varied for this case."], "doubts": ["Some of these results are doubtful; see the notes after them."], "reacting_bonds": {"site_and_mechanism": "at an NH₂ bonded to one Si, with the proton brought to an NH bonded to two Si (as the search began, since a pair that it drew together doesn't meet on the path)", "bonds_to_form": ["Hf160–N134"], "bonds_to_break": ["N134–H137", "Hf160–Br162"], "pairs_that_the_search_drew_together": ["H137–Br162", "H137–N104"]}, "outcome": "Two saddles were found on the path. The path's largest rise is from the adsorbed complex to the products apart.", "values": [{"quantity": "barrier", "definition": "The energy of saddle 1 less that of the adsorbed complex. It's the path's largest rise from a minimum to a later saddle. The path itself starts 0.28 eV above the latter, and no barrier between those two was calculated. In RPBE, another of the path's saddles or minima gives a larger value, which is the one given.", "eV": {"r²SCAN+rVV10": 0.74, "HSE06-D3(BJ)": 0.65, "rev-vdW-DF2": 0.68, "RPBE": 0.97, "ωB97M-V": 0.85}, "agreement": "The slab's 4 methods with dispersion span 0.20 eV, or 27% of r²SCAN+rVV10's value.", "zero_point_term_to_add_eV": {"r²SCAN+rVV10": -0.04}}, {"quantity": "saddle's energy from the gas", "definition": "The energy of saddle 1 less that of the reactants apart. It's negative where the saddle lies below the gas's level. In RPBE, another of the path's saddles or minima gives a larger value, which is the one given.", "eV": {"r²SCAN+rVV10": -0.49, "HSE06-D3(BJ)": -0.84, "rev-vdW-DF2": -0.31, "RPBE": 1.13, "ωB97M-V": -0.48}, "agreement": "The slab's 4 methods with dispersion agree on the sign, and span 0.53 eV, or 108% of r²SCAN+rVV10's value. RPBE, without dispersion, has the opposite sign to r²SCAN+rVV10.", "zero_point_term_to_add_eV": {"r²SCAN+rVV10": 0.0}}, {"quantity": "reverse barrier, out of an earlier well", "definition": "The energy of saddle 1 less that of intermediate 1. It's the largest such rise on the way back from the path's end. Intermediate 1 comes before the step's own change is complete, and from the path's end back to it the largest rise is only 0.00 eV in r²SCAN+rVV10.", "eV": {"r²SCAN+rVV10": 0.68, "HSE06-D3(BJ)": 0.7, "rev-vdW-DF2": 0.62, "RPBE": 0.46, "ωB97M-V": 0.76}, "agreement": "The slab's 4 methods with dispersion span 0.14 eV, or 21% of r²SCAN+rVV10's value.", "zero_point_term_to_add_eV": {"r²SCAN+rVV10": -0.01}}, {"quantity": "largest rise", "definition": "Each method's own largest rise from one state to a later one, between the reactants and the products, among the states that it calculated. In r²SCAN+rVV10 it's from the adsorbed complex to the products apart.", "eV": {"r²SCAN+rVV10": 1.18, "HSE06-D3(BJ)": 1.21, "rev-vdW-DF2": 1.12, "RPBE": 1.13, "ωB97M-V": 1.03}, "agreement": "The slab's 4 methods with dispersion span 0.18 eV, or 15% of r²SCAN+rVV10's value.", "zero_point_term_to_add_eV": {"r²SCAN+rVV10": -0.21}}, {"quantity": "adsorption energy", "definition": "The energy of the adsorbed complex less that of the reactants apart. It's negative where the gas binds, before it reacts. Only places near the reacting sites were searched.", "eV": {"r²SCAN+rVV10": -1.23, "HSE06-D3(BJ)": -1.49, "rev-vdW-DF2": -0.99, "RPBE": 0.16, "ωB97M-V": -1.34}, "agreement": "The slab's 4 methods with dispersion agree on the sign, and span 0.50 eV, or 41% of r²SCAN+rVV10's value. RPBE, without dispersion, has the opposite sign to r²SCAN+rVV10.", "zero_point_term_to_add_eV": {"r²SCAN+rVV10": 0.04}}, {"quantity": "reaction energy", "definition": "The energy of the products apart less that of the reactants apart. It's negative where the step releases energy. The surface after was relaxed from this path's end, and may not be in its lowest form.", "eV": {"r²SCAN+rVV10": -0.05, "HSE06-D3(BJ)": -0.33, "rev-vdW-DF2": 0.12, "RPBE": 1.04, "ωB97M-V": -0.31}, "agreement": "The slab's 4 methods with dispersion disagree on the sign, and span 0.45 eV. RPBE, without dispersion, has the opposite sign to r²SCAN+rVV10.", "zero_point_term_to_add_eV": {"r²SCAN+rVV10": -0.17}}, {"quantity": "reaction energy to the lowest product found", "definition": "The same equation's energy, to the lowest product of a separate search over sites and conformers, which a learned potential proposed and DFT relaxed. No path to that product was calculated. This case's series take this value. Its route or site, before it relaxed: at an NH bonded to two Si, with that group's own hydrogen, from a start that also touches an NH₂ bonded to one Si. In it N101 is bonded to Si89, Si65 and Hf160; N134 is bonded to H140, H137, Si86 and Hf160; Hf160 is bonded to N101, N153, N143, N134, Br163, Br164, Br162 and Si89.", "eV": {"r²SCAN+rVV10": -0.79, "HSE06-D3(BJ)": -1.19, "rev-vdW-DF2": -0.6, "RPBE": 0.62, "ωB97M-V": -1.03}, "agreement": "The slab's 4 methods with dispersion agree on the sign, and span 0.59 eV, or 75% of r²SCAN+rVV10's value. RPBE, without dispersion, has the opposite sign to r²SCAN+rVV10."}, {"quantity": "reaction energy before anything leaves", "definition": "The energy of the path's end less that of the reactants apart. At the path's end the acid is a salt, with its proton on N104, 3.2 Å from the halide.", "eV": {"r²SCAN+rVV10": -0.79, "HSE06-D3(BJ)": -1.13, "rev-vdW-DF2": -0.52, "RPBE": 1.13, "ωB97M-V": -0.86}, "agreement": "The slab's 4 methods with dispersion agree on the sign, and span 0.61 eV, or 77% of r²SCAN+rVV10's value. RPBE, without dispersion, has the opposite sign to r²SCAN+rVV10.", "zero_point_term_to_add_eV": {"r²SCAN+rVV10": -0.02}}, {"quantity": "desorption energy of what leaves", "definition": "The energy of the products apart less that of the path's end. It includes the surface's relaxation afterwards, and no barrier to it was searched for. At the path's end the acid is a salt, with its proton on N104, 3.2 Å from the halide.", "eV": {"HSE06-D3(BJ)": 0.79, "rev-vdW-DF2": 0.65, "RPBE": -0.09, "ωB97M-V": 0.55}, "zero_point_term_to_add_eV": {"r²SCAN+rVV10": -0.15}}], "rate_constants": {"about": "log₁₀ of rates in s⁻¹ over one saddle at one site, by harmonic transition-state theory. Each takes its method's energies, and r²SCAN+rVV10's quantum vibrations of the atoms that the zero-point terms cover, with those under 50 cm⁻¹ raised to that. The spread is that of the methods with dispersion. It isn't the whole error, since tunnelling, other paths, anharmonic motion and the other atoms' entropy are left out. None is given where a barrier is too low for the theory, or from a molecule that the method binds by under 3kT. They haven't been checked against measurements, and aren't rates of growth or etching.", "tables": [{"of": "From the gas over saddle 1. It's for a free site and an ideal gas at 1 Torr, and holds while adsorbed molecules mostly desorb again. None is given where they would mostly fill the site. In RPBE another saddle or minimum gives a larger rise, so there the step is probably slower. The products lie above this saddle, so the whole step can be far slower.", "rates": [{"celsius": 100, "log10_per_second": {"r²SCAN+rVV10": null, "HSE06-D3(BJ)": null, "rev-vdW-DF2": 2.9, "RPBE": -15.4, "ωB97M-V": null}}, {"celsius": 200, "log10_per_second": {"r²SCAN+rVV10": 4.0, "HSE06-D3(BJ)": null, "rev-vdW-DF2": 2.1, "RPBE": -12.3, "ωB97M-V": null}}, {"celsius": 300, "log10_per_second": {"r²SCAN+rVV10": 3.1, "HSE06-D3(BJ)": null, "rev-vdW-DF2": 1.6, "RPBE": -10.3, "ωB97M-V": 3.1}}, {"celsius": 400, "log10_per_second": {"r²SCAN+rVV10": 2.5, "HSE06-D3(BJ)": null, "rev-vdW-DF2": 1.2, "RPBE": -8.9, "ωB97M-V": 2.5}}]}, {"of": "From the adsorbed complex over saddle 1. The molecule can desorb instead, so this doesn't rank gases by how readily they react. In RPBE another saddle or minimum gives a larger rise, so there the step is probably slower. The products lie above this saddle, so the whole step can be far slower.", "rates": [{"celsius": 100, "log10_per_second": {"r²SCAN+rVV10": 2.7, "HSE06-D3(BJ)": 4.0, "rev-vdW-DF2": 3.5, "RPBE": null, "ωB97M-V": 1.2}, "spread_in_decades": 2.8}, {"celsius": 200, "log10_per_second": {"r²SCAN+rVV10": 4.7, "HSE06-D3(BJ)": 5.7, "rev-vdW-DF2": 5.3, "RPBE": null, "ωB97M-V": 3.5}, "spread_in_decades": 2.2}, {"celsius": 300, "log10_per_second": {"r²SCAN+rVV10": 6.0, "HSE06-D3(BJ)": 6.8, "rev-vdW-DF2": 6.5, "RPBE": null, "ωB97M-V": 5.0}, "spread_in_decades": 1.8}, {"celsius": 400, "log10_per_second": {"r²SCAN+rVV10": 6.9, "HSE06-D3(BJ)": 7.5, "rev-vdW-DF2": 7.3, "RPBE": null, "ωB97M-V": 6.0}, "spread_in_decades": 1.5}]}, {"of": "Backwards from intermediate 1 over saddle 1.", "rates": [{"celsius": 100, "log10_per_second": {"r²SCAN+rVV10": 3.2, "HSE06-D3(BJ)": 3.0, "rev-vdW-DF2": 4.0, "RPBE": 6.1, "ωB97M-V": 2.2}, "spread_in_decades": 1.8}, {"celsius": 200, "log10_per_second": {"r²SCAN+rVV10": 5.1, "HSE06-D3(BJ)": 4.9, "rev-vdW-DF2": 5.8, "RPBE": 7.4, "ωB97M-V": 4.3}, "spread_in_decades": 1.5}, {"celsius": 300, "log10_per_second": {"r²SCAN+rVV10": 6.3, "HSE06-D3(BJ)": 6.2, "rev-vdW-DF2": 6.9, "RPBE": 8.2, "ωB97M-V": 5.7}, "spread_in_decades": 1.2}, {"celsius": 400, "log10_per_second": {"r²SCAN+rVV10": 7.2, "HSE06-D3(BJ)": 7.1, "rev-vdW-DF2": 7.7, "RPBE": 8.8, "ωB97M-V": 6.6}, "spread_in_decades": 1.1}]}]}, "notes": ["Where two minima follow each other on the path, the saddle between them wasn't located. They can differ in conformation or in bonding."], "states": {"about": "All of these are r²SCAN+rVV10's, unless a key names another method. An atom's number is its place in the cell, and a bonded neighbour is any atom within about 1.3 times the sum of the covalent radii, which at a saddle can be a mere contact. Energies count from the surface before the step, with any arriving gas far away. An imaginary wavenumber is from DFT's curvature along a direction that the optimiser's model gave, so its size is a lower limit. Stiff vibrations are the harmonic ones above 1300 cm⁻¹, of the atoms around the reacting bonds alone. A slab's gap and edges are those of the whole thin slab at its k-points, surface states and underside included, so they aren't the material's own. Where a molecule has no bound empty level, its LUMO is a state of its box. The dipole is the whole cell's, and is positive where its positive end is on top.", "in_order": [{"state": "the surface before the step", "is": "a minimum", "lengths_Å": {"N134–H137": 1.01, "H137–N104": 3.8}, "stiff_vibrations_per_cm": [1537, 3419, 3521, 3624], "bonded_neighbours_Å": {"N104": "H128 1.02, Si68 1.71, Si91 1.71", "N134": "H140 1.01, H137 1.01, Si86 1.73", "H137": "N134 1.01"}, "bader_charges_e": {"N104": -2.03, "N134": -1.57, "H137": 0.36}, "gap_eV": {"r²SCAN+rVV10": 3.73, "HSE06-D3(BJ)": 4.21}, "band_edges_from_the_vacuum_eV": {"r²SCAN+rVV10": {"highest_filled": -4.25, "lowest_empty": -0.52}, "HSE06-D3(BJ)": {"highest_filled": -4.84, "lowest_empty": -0.63}}, "dipole_e_Å": 0.76}, {"state": "the arriving gas", "is": "a molecule of HfBr₄", "lengths_Å": {"Hf160–Br162": 2.45}, "bonded_neighbours_Å": {"Hf160": "Br162 2.45, Br164 2.45, Br163 2.45, Br161 2.45", "Br162": "Hf160 2.45"}, "bader_charges_e": {"Hf160": 2.22, "Br162": -0.56}, "homo_lumo_gap_eV": {"r²SCAN+rVV10": 5.02, "HSE06-D3(BJ)": 5.81}}, {"state": "the adsorbed complex", "is": "a minimum off the path, the lowest that was found with the gas whole and none of the step's bonds parted, which may lie at another site", "energy_eV": -1.23, "lengths_Å": {"Hf160–Br162": 2.5, "Hf160–N134": 2.37, "Hf160–H140": 2.71}, "stiff_vibrations_per_cm": [1571, 3226, 3349, 3396], "bonded_neighbours_Å": {"N134": "H140 1.03, H137 1.03, Si86 1.81, Hf160 2.37", "H140": "N134 1.03", "Hf160": "N134 2.37, Br164 2.49, Br161 2.50, Br163 2.50, Br162 2.50", "Br162": "Hf160 2.50"}, "bader_charges_e": {"N134": -1.59, "H140": 0.38, "Hf160": 2.31, "Br162": -0.61, "sum over the atoms from the gas": -0.07}, "gap_eV": {"r²SCAN+rVV10": 2.6, "HSE06-D3(BJ)": 3.54}, "dipole_e_Å": -0.35}, {"state": "the path's start", "is": "a minimum", "energy_eV": -0.94, "lengths_Å": {"Hf160–N134": 2.45, "N134–H137": 1.02, "Hf160–Br162": 2.59, "H137–Br162": 2.83, "H137–N104": 2.3}, "other_bonds_since_the_reactants": "N151–Hf160 formed"}, {"state": "saddle 1", "is": "a saddle", "energy_eV": -0.49, "lengths_Å": {"Hf160–N134": 2.21, "N134–H137": 1.06, "Hf160–Br162": 3.49, "H137–Br162": 3.49, "H137–N104": 1.63}, "angles_deg": {"H137–N134–Hf160": 95, "Br162–Hf160–N134": 61}, "imaginary_wavenumber_per_cm": 48, "stiff_vibrations_per_cm": [1314, 1492, 2695, 2701, 3242], "bonded_neighbours_Å": {"N104": "H128 1.03, Si68 1.70, Si91 1.70", "N134": "H137 1.06, H140 1.06, Si86 1.78, Hf160 2.21", "H137": "N134 1.06", "Hf160": "N134 2.21, N151 2.41, Br163 2.48, Br161 2.51, Br164 2.56", "Br162": "none"}, "bader_charges_e": {"N104": -2.03, "N134": -1.72, "H137": 0.46, "Hf160": 2.38}, "gap_eV": {"r²SCAN+rVV10": 2.98, "HSE06-D3(BJ)": 3.83}, "dipole_e_Å": -0.9, "other_bonds_since_the_reactants": "N151–Hf160 formed"}, {"state": "intermediate 1", "is": "a minimum", "energy_eV": -1.16, "lengths_Å": {"Hf160–N134": 2.3, "N134–H137": 1.04, "Hf160–Br162": 4.53, "H137–Br162": 3.53, "H137–N104": 1.77}, "stiff_vibrations_per_cm": [1490, 2764, 3088, 3284], "bonded_neighbours_Å": {"N104": "H128 1.03, Si91 1.70, Si68 1.70", "N134": "H137 1.04, H140 1.06, Si86 1.78, Hf160 2.30", "H137": "N134 1.04", "Hf160": "N134 2.30, N144 2.42, N151 2.42, Br163 2.50, Br161 2.51, Br164 2.57", "Br162": "none"}, "bader_charges_e": {"N104": -2.04, "N134": -1.7, "H137": 0.44, "Hf160": 2.44, "Br162": -0.76}, "gap_eV": {"r²SCAN+rVV10": 2.6, "HSE06-D3(BJ)": 3.43}, "dipole_e_Å": -1.12, "other_bonds_since_the_reactants": "N144–Hf160 and N151–Hf160 formed"}, {"state": "intermediate 2", "is": "a minimum", "energy_eV": -1.06, "lengths_Å": {"Hf160–N134": 2.3, "N134–H137": 1.05, "Hf160–Br162": 4.55, "H137–Br162": 3.1, "H137–N104": 1.69}, "other_bonds_since_the_reactants": "N144–Hf160 and N151–Hf160 formed"}, {"state": "saddle 2", "is": "a saddle", "energy_eV": -0.78, "lengths_Å": {"Hf160–N134": 2.15, "N134–H137": 1.43, "Hf160–Br162": 4.49, "H137–Br162": 3.24, "H137–N104": 1.18}, "angles_deg": {"H137–N134–Hf160": 101, "Br162–Hf160–N134": 43}, "imaginary_wavenumber_per_cm": 326, "stiff_vibrations_per_cm": [1478, 1629, 3108, 3236], "bonded_neighbours_Å": {"N104": "H128 1.03, H137 1.18, Si68 1.77, Si91 1.77", "N134": "H140 1.04, Si86 1.74, Hf160 2.15", "H137": "N104 1.18", "Hf160": "N134 2.15, N144 2.39, N151 2.56, Br163 2.50, Br161 2.53, Br164 2.64", "Br162": "none"}, "bader_charges_e": {"N104": -1.89, "N134": -1.79, "H137": 0.49, "Hf160": 2.44, "Br162": -0.74}, "gap_eV": {"r²SCAN+rVV10": 3.13, "HSE06-D3(BJ)": 3.99}, "dipole_e_Å": -1.14, "other_bonds_since_the_reactants": "N144–Hf160 and N151–Hf160 formed"}, {"state": "the path's end", "is": "a minimum", "energy_eV": -0.79, "lengths_Å": {"Hf160–N134": 2.13, "N134–H137": 1.57, "Hf160–Br162": 4.48, "H137–Br162": 3.25, "H137–N104": 1.11}, "stiff_vibrations_per_cm": [1387, 1580, 2034, 3120, 3210], "bonded_neighbours_Å": {"N104": "H128 1.03, H137 1.11, Si68 1.79, Si91 1.79", "N134": "H140 1.04, Si86 1.73, Hf160 2.13", "H137": "N104 1.11", "Hf160": "N134 2.13, N144 2.39, N151 2.59, Br163 2.50, Br161 2.53, Br164 2.65", "Br162": "none"}, "bader_charges_e": {"N104": -1.85, "N134": -1.81, "H137": 0.49, "Hf160": 2.44, "Br162": -0.74}, "gap_eV": {"r²SCAN+rVV10": 3.2, "HSE06-D3(BJ)": 4.06}, "dipole_e_Å": -1.18, "other_bonds_since_the_reactants": "N144–Hf160 and N151–Hf160 formed"}, {"state": "the surface after the step", "is": "a minimum", "lengths_Å": {"Hf160–N134": 2.06}, "stiff_vibrations_per_cm": [3490, 3501], "bonded_neighbours_Å": {"N104": "H128 1.01, Si91 1.68, Si68 1.68", "N134": "H140 1.02, Si86 1.71, Hf160 2.06", "Hf160": "N134 2.06, N144 2.43, N151 2.45, Br163 2.55, Br161 2.56, Br164 2.72"}, "bader_charges_e": {"N104": -2.04, "N134": -1.75, "Hf160": 2.46}, "gap_eV": {"r²SCAN+rVV10": 3.27, "HSE06-D3(BJ)": 4.26}, "band_edges_from_the_vacuum_eV": {"r²SCAN+rVV10": {"highest_filled": -6.08, "lowest_empty": -2.81}, "HSE06-D3(BJ)": {"highest_filled": -6.69, "lowest_empty": -2.43}}, "dipole_e_Å": -0.76, "other_bonds_since_the_reactants": "N144–Hf160 and N151–Hf160 formed"}, {"state": "the leaving gas", "is": "a molecule of HBr", "lengths_Å": {"H137–Br162": 1.42}, "stiff_vibrations_per_cm": [2637], "bonded_neighbours_Å": {"H137": "Br162 1.42", "Br162": "H137 1.42"}, "bader_charges_e": {"H137": 0.13, "Br162": -0.13}, "homo_lumo_gap_eV": {"r²SCAN+rVV10": 6.8, "HSE06-D3(BJ)": 7.32}}]}, "structures": {"about": "Positions in Å of the reacting groups and the atoms that hold them, with the vacuum along +z. The slab is periodic in its plane, so two bonded atoms may be printed a cell apart. The minima and saddles are r²SCAN+rVV10's.", "the path's start": "Si68 2.72 7.40 11.51; Si86 1.50 9.76 12.99; Si91 1.22 5.24 12.99; N104 2.32 6.51 12.88; H128 3.12 6.36 13.50; N134 1.93 8.75 14.43; H137 2.82 8.30 14.24; H140 2.14 9.43 15.16; N144 -2.28 8.75 14.42; N151 0.27 5.76 14.41; Hf160 1.04 7.17 16.07; Br161 0.21 9.54 16.86; Br162 3.38 7.80 16.97; Br163 1.81 4.80 16.93; Br164 -1.25 6.48 17.07", "saddle 1": "Si68 2.73 7.41 11.49; Si86 1.46 9.77 13.00; Si91 1.22 5.24 13.01; N104 2.36 6.49 12.87; H128 3.19 6.32 13.45; N134 1.70 8.63 14.35; H137 2.02 7.76 13.83; H140 2.52 8.95 14.93; N144 -2.24 8.76 14.40; N151 0.32 5.78 14.46; Hf160 0.81 7.53 16.05; Br161 0.20 9.75 17.04; Br162 3.91 9.09 16.44; Br163 2.25 5.94 17.29; Br164 -1.39 6.57 16.95", "saddle 2": "Si68 2.72 7.44 11.50; Si86 1.42 9.75 13.07; Si91 1.16 5.19 13.02; N104 2.26 6.58 12.98; H128 3.10 6.47 13.56; N134 1.43 8.61 14.38; H137 1.77 7.44 13.61; H140 2.32 8.57 14.92; N144 -1.99 8.57 14.44; N151 0.25 5.58 14.49; Hf160 -0.09 7.82 15.68; Br161 -0.48 9.98 16.93; Br162 4.39 7.73 15.48; Br163 1.48 6.83 17.35; Br164 -2.06 6.35 16.66", "the path's end": "Si68 2.72 7.44 11.49; Si86 1.41 9.75 13.08; Si91 1.15 5.18 13.02; N104 2.26 6.58 12.98; H128 3.11 6.47 13.57; N134 1.41 8.65 14.41; H137 1.77 7.38 13.58; H140 2.31 8.57 14.92; N144 -1.99 8.58 14.44; N151 0.26 5.58 14.49; Hf160 -0.09 7.85 15.69; Br161 -0.54 9.99 16.96; Br162 4.39 7.72 15.46; Br163 1.47 6.84 17.36; Br164 -2.06 6.35 16.65"}, "notes_on_the_results": {"doubts": ["Off the path, the search met a minimum at -1.34 eV in r²SCAN+rVV10, in which bonds have already changed (N134–H137 parted). So there may be an easier way, and no value counts from it.", "This path's product lies 0.7 eV above the lowest that was found in r²SCAN+rVV10, so the rise to it is this path's alone, and the step's may be far lower."]}, "run_times": ["search for the step's paths with the learned potential PET-MAD and D3(BJ) (164 atoms): 8,785 s on 16 vCPUs (AMD EPYC).", "first guesses at the step's saddles with the learned potential PET-MAD and D3(BJ) (164 atoms): 522 s on 16 vCPUs (Intel Xeon).", "searches for saddles and their ends with a learned potential, and not DFT, 3 runs (164 atoms): 25 to 515 s each on one shared H100.", "turning groups about their bonds, with no energies: 4 s on 4 vCPUs (AMD EPYC).", "relaxations with a learned potential, and not DFT, 2 runs (162 to 164 atoms): 21 to 32 s each on one shared H100.", "checks of the proposed structures with the learned potential PET-MAD and D3(BJ), 2 runs (164 atoms): 85 to 442 s each on 8 vCPUs (AMD EPYC).", "r²SCAN+rVV10 relaxation in our DFT code, with the learned potential PET-MAD choosing the steps, 11 runs (159 to 164 atoms): 33 to 186 s each on 16 vCPUs (AMD EPYC, Intel Xeon).", "r²SCAN+rVV10 single point in our DFT code, with a search for lower electronic states, 17 runs (159 to 164 atoms): 46 to 253 s each on 16 vCPUs (AMD EPYC, Intel Xeon).", "r²SCAN+rVV10 relaxation of a molecule in our DFT code, with the learned potential PET-MAD choosing the steps, 2 runs (2 to 5 atoms): 33 to 39 s each on 8 vCPUs (AMD EPYC, Intel Xeon).", "r²SCAN+rVV10 single point of a molecule in our DFT code, with a search for lower electronic states, 2 runs (2 to 5 atoms): 21 to 83 s each on 8 vCPUs (AMD EPYC, Intel Xeon).", "r²SCAN+rVV10 search for saddles and their ends in our DFT code, with the learned potential PET-MAD choosing the steps (164 atoms): 1,011 s on 16 vCPUs (AMD EPYC).", "search for the lowest product with the learned potential PET-MAD and D3(BJ) (164 atoms): 840 s on 16 vCPUs (AMD EPYC).", "rev-vdW-DF2 single point in our DFT code, with a search for lower electronic states, 3 runs (159 to 164 atoms): 39 to 65 s each on 16 vCPUs (AMD EPYC).", "RPBE single point in our DFT code, with a search for lower electronic states, 3 runs (159 to 164 atoms): 32 to 45 s each on 16 vCPUs (AMD EPYC, Intel Xeon).", "HSE06-D3(BJ) single point in our DFT code, with a search for lower electronic states, 3 runs (159 to 164 atoms): 13 to 19 s each on one H200.", "ωB97M-V single point in our DFT code, with a search for lower electronic states, 3 runs (159 to 164 atoms): 23 to 34 s each on one H200.", "rev-vdW-DF2 single point of a molecule in our DFT code, with a search for lower electronic states, 2 runs (2 to 5 atoms): 17 to 26 s each on 8 vCPUs (AMD EPYC).", "RPBE single point of a molecule in our DFT code, with a search for lower electronic states, 2 runs (2 to 5 atoms): 10 to 14 s each on 8 vCPUs (AMD EPYC).", "HSE06-D3(BJ) single point of a molecule in our DFT code, with a search for lower electronic states (5 atoms): 15 s on one H200.", "ωB97M-V single point of a molecule in our DFT code, with a search for lower electronic states (5 atoms): 15 s on one H200.", "HSE06-D3(BJ) single point of a molecule in our DFT code, with a search for lower electronic states (2 atoms): 19 s on 8 vCPUs (AMD EPYC).", "ωB97M-V single point of a molecule in our DFT code, with a search for lower electronic states (2 atoms): 46 s on 8 vCPUs (AMD EPYC).", "rev-vdW-DF2 single points on 5 structures in our DFT code, with a search for lower electronic states (164 atoms): 266 s on 16 vCPUs (Intel Xeon).", "RPBE single points on 5 structures in our DFT code, with a search for lower electronic states (164 atoms): 193 s on 16 vCPUs (AMD EPYC).", "HSE06-D3(BJ) single points on 5 structures in our DFT code, with a search for lower electronic states (164 atoms): 140 s on one H100.", "ωB97M-V single points on 5 structures in our DFT code, with a search for lower electronic states (164 atoms): 163 s on one H100.", "r²SCAN+rVV10 force constants by finite differences in our DFT code, 7 runs (159 to 164 atoms): 378 to 2,252 s each on 16 vCPUs (AMD EPYC, Intel Xeon).", "r²SCAN+rVV10 force constants by finite differences in our DFT code, 2 runs (2 to 5 atoms): 35 to 135 s each on 8 vCPUs (AMD EPYC)."]}